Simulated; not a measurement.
{"formula": "LaPoCl", "space_group": "P4/nmm", "property": "refractive index and optical absorption", "method": {"name": "r²SCAN with spin–orbit coupling, by independent particles, with the shift that would give HSE06's gap without the coupling, and without excitons, local fields or phonons", "program": "dft"}, "notes": ["Optical spectrum by independent particles, in the DFT code with r²SCAN and spin–orbit coupling, on the structure that r²SCAN+rVV10 relaxed, without excitons, local fields or phonons. Each transition is smeared by 0.1 eV, which limits how well an onset is placed.", "The remaining notes are on the crystal's structure and ground state.", "Nearly all the compounds of Po from which the hull is built are copies of like elements' compounds, so a missing competing phase is likelier than usual.", "The ground state's two gaps alone don't show whether spin–orbit coupling has inverted the bands.", "Without spin–orbit coupling, the gap in r²SCAN+rVV10 of a compound of Pb, Bi or Po can be far wider than the real one, as it is in PbTe and Bi₂Te₃.", "With spin–orbit coupling a gap in r²SCAN+rVV10 is usually too narrow, unless the bands are inverted, so it needn't be nearer the real one than the gap without."], "caution": "Some of these results are doubtful; see the notes after them.", "structure": {"origin_choice": 2, "cell": {"a": 4.589, "c": 8.436}, "sites": [["La", "2c", 0.25, 0.25, 0.2337], ["Po", "2c", 0.25, 0.25, 0.6369], ["Cl", "2a", 0.75, 0.25, 0]], "relaxed_in": "r²SCAN+rVV10", "starting_structure": "a guess, made by putting other elements into another crystal's structure, with its cell estimated from like compounds, by learned potentials and a fit to DFT's volumes"}, "values": {"refractive_index_at_589_nm": null, "onset_of_direct_absorption_at_1_per_μm_eV": null}, "ground_state": {"method": "r²SCAN+rVV10", "program": "dft", "energy_above_hull_meV_per_atom": 0, "magnetic_order": "none"}, "notes_on_the_results": {"notes": ["Since the unshifted direct gap with the coupling is so narrow, none of the figures in these notes is given as a value.", "Every transition is moved up by 0.12 eV, which without the coupling would make the least direct gap 0.93 eV, as in HSE06. The coupling narrows r²SCAN's least direct gap by 0.66 eV, to 0.14 eV, which the shift makes 0.27 eV. It narrows r²SCAN's band gap by 0.66 eV, and the same change turns the 0.93 eV in HSE06 into 0.27 eV.", "Averaged over polarisations, absorption reaches 1 per μm (10⁴ cm⁻¹) at 0.77 eV, which is 0.51 eV above the band gap of 0.27 eV, and 10 per μm at 1.92 eV. At 589 nm (2.10 eV) it is 15 per μm. Direct absorption that is under 1 per μm, but can still matter in a thick piece, begins at the least direct gap of 0.27 eV.", "Some polarisation reaches 1 per μm at 0.71 eV, and at 1.48 eV all of them do, a spread of 0.77 eV. By axis, it is first reached at 0.71 eV across c and 1.48 eV along c.", "Up to 7 eV, the mean ε₂, smoothed by 0.1 eV, has a peak of 12 at 4.1 eV.", "With the ions held, the mean permittivity is 9.64 in the static limit, for a long-wave index of 3.10 and a birefringence of 0.343. At 589 nm the mean refractive index is 3.50 (3.62 across c and 3.27 along c), with a birefringence of 0.349. That photon's energy lies above the direct gap, so the index there is the real part of a complex one, and can change fast with the wavelength. The mean index doesn't rise from 656 nm to 486, where it is 3.50 and 3.42, so it has no Abbe number.", "Sunlight (AM1.5G) offers 69.0 mA/cm² above the band gap of 0.27 eV, of which a film 500 nm thick on a mirror, with no reflection at its front, absorbs 55.9. With only the radiative loss of a perfect absorber with that gap, the film's efficiency would be 2.8%.", "Without the coupling, by the same functional and shift, absorption would reach 1 per μm at 1.34 eV, which is 0.41 eV above its band gap of 0.93 eV; the spread between polarisations would be 0.77 eV; at 589 nm the absorption would be 4.7 per μm and the index 3.47; the film's efficiency would be 20.8%.", "With the coupling the unshifted direct gap is under 0.15 eV. In this sum one k-point at so narrow a gap stands for its whole cell of the mesh, or is missed, so the absorption near the edge and the permittivity can be out several times over. r²SCAN misplaces the f levels of La, so the transitions from or to them are unreliable."], "on_the_method": {"known_error": "Our tests don't cover a spectrum that fails its checks."}}, "run_times": {"this_property": ["r²SCAN single point, 2 runs (6 atoms): 4 s (75 k-points) and 7 s (192 k-points) on 4 vCPUs (AMD EPYC).", "r²SCAN single point with band energies, 2 runs (6 atoms, 128 k-points): 6 s (bands at 3 k-points) and 11 s (bands at 91 k-points) on 4 vCPUs (AMD EPYC).", "HSE06 single point with band energies (6 atoms, 108 k-points, bands at 1 k-point): 13 s on 16 vCPUs (AMD EPYC).", "r²SCAN+SOC single point with band energies (6 atoms, 100 k-points, with a search for the band edges over many further k-points): 52 s on 16 vCPUs (Intel Xeon).", "r²SCAN+SOC ground state and band symmetries (6 atoms, 144 k-points): 33 s on 16 vCPUs (Intel Xeon).", "r²SCAN+SOC single point with independent-particle optics (6 atoms, 216 k-points, 13,824-point k-mesh for the optics, 112 empty bands): 27 min on 32 vCPUs (Intel Xeon).", "r²SCAN single point with independent-particle optics (6 atoms, 216 k-points, 13,824-point k-mesh for the optics, 56 empty bands): 98 s on 16 vCPUs (AMD EPYC).", "r²SCAN single point with independent-particle optics (6 atoms, 192 k-points, 56 empty bands, k·p interpolation between the k-points): 3.2 min on 4 vCPUs (AMD EPYC).", "Together these used 16 vCPU-hours."]}}